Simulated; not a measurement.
{"material": "amorphous As₁₇Ge₁₀Se₇₃", "nominal_atomic_percent": {"As": 17.0, "Ge": 10.0, "Se": 73.0}, "how_its_cells_were_made": "A learned potential (a NEP) cooled 6 melts of about 100 atoms (starting temperature 1200 K) at 0.7 K/ps, under 0.3 GPa, and another, PET-MAD, annealed them. VASP, in r²SCAN+rVV10 without spin, then relaxed each glass's atoms and volume at 0 K. The melts were cooled under a load, which was chosen to bring six trial glasses near their measured densities. So fast a quench leaves more disorder than a real glass has, and the composition may really crystallise or unmix.", "cell": "Number 6 of 6. One cell's values scatter about the glass's.", "atoms_in_the_cell": {"As": 18, "Ge": 10, "Se": 75}, "structure": {"method": "A learned potential's quench, last relaxed in r²SCAN+rVV10 by our DFT code.", "cubic_cell_side_angstrom": 14.574, "positions_angstrom": {"As": [[1.84, 8.05, 14.15], [14.27, 7.44, 4.77], [8.06, 6.21, 11.21], [12.64, 7.49, 8.51], [8.35, 9.25, 9.42], [3.38, 3.99, 10.46], [4.16, 13.5, 4.45], [11.34, 9.84, 3.25], [11.62, 3.38, 14.5], [1.08, 9.95, 9.89], [10.09, 10.75, 14.49], [0.71, 1.06, 12.91], [1.08, 0.88, 5.52], [2.56, 6.38, 5.74], [9.11, 2.67, 8.31], [11.9, 5.7, 2.6], [1.7, 13.3, 9.92], [7.09, 9.85, 3.43]], "Ge": [[11.79, 0.54, 6.89], [5.95, 7.11, 2.43], [12.2, 0.24, 13.46], [4.49, 2.0, 13.14], [6.68, 12.88, 6.38], [6.54, 11.84, 9.71], [11.08, 9.56, 6.68], [13.03, 8.35, 0.54], [5.88, 13.78, 0.06], [11.84, 2.89, 4.92]], "Se": [[3.19, 10.06, 14.43], [6.85, 2.24, 13.63], [3.23, 9.33, 10.81], [1.97, 11.24, 3.33], [13.61, 9.58, 2.47], [6.08, 13.81, 8.49], [10.14, 4.04, 12.7], [2.56, 8.56, 6.79], [5.13, 7.35, 0.24], [8.22, 7.82, 2.68], [11.54, 0.58, 4.51], [6.37, 4.87, 3.07], [7.22, 12.94, 12.87], [1.25, 2.53, 0.18], [6.87, 10.47, 1.12], [2.14, 11.5, 8.36], [13.28, 3.84, 3.3], [9.71, 0.33, 8.01], [13.18, 1.89, 12.06], [8.78, 9.78, 6.18], [4.19, 2.41, 4.49], [13.54, 6.05, 0.84], [8.92, 12.14, 5.98], [14.25, 13.94, 14.29], [9.86, 4.23, 4.99], [10.66, 11.8, 2.06], [4.92, 11.48, 5.63], [13.2, 13.31, 7.59], [10.92, 13.27, 12.18], [3.71, 14.55, 14.05], [6.09, 9.85, 8.55], [2.03, 3.08, 5.24], [2.98, 3.79, 13.8], [0.41, 9.35, 6.13], [0.13, 0.14, 8.77], [4.51, 3.54, 2.47], [12.24, 11.01, 5.2], [7.53, 6.15, 8.83], [14.03, 5.43, 12.01], [12.47, 7.1, 11.57], [8.87, 11.56, 9.98], [4.17, 4.47, 8.22], [1.75, 7.04, 3.57], [7.95, 8.58, 11.7], [8.0, 2.21, 10.4], [0.34, 5.75, 6.43], [2.69, 7.4, 12.0], [10.69, 8.43, 0.18], [10.13, 4.67, 1.31], [0.36, 5.38, 9.78], [12.78, 2.7, 7.13], [0.21, 12.77, 3.51], [7.0, 1.02, 1.06], [2.97, 14.25, 6.42], [4.4, 1.83, 10.76], [11.13, 6.16, 9.84], [5.46, 11.7, 11.84], [6.41, 14.5, 4.69], [11.43, 7.24, 6.37], [5.24, 12.1, 1.58], [0.4, 11.83, 11.3], [1.15, 0.32, 3.18], [10.79, 1.2, 0.53], [10.21, 2.17, 11.24], [11.83, 9.79, 8.9], [4.95, 8.72, 3.83], [14.38, 9.1, 13.32], [8.27, 2.45, 4.95], [7.12, 2.89, 6.93], [1.19, 3.21, 9.78], [5.2, 6.53, 8.65], [5.85, 5.5, 11.86], [6.16, 5.25, 14.16], [1.71, 11.45, 0.92], [11.9, 11.3, 13.0]]}}, "density": {"method": "The volume that VASP's r²SCAN+rVV10 gave after the learned potential's quench.", "known_error": "It was about 4% under the measured density in 32 chalcogenide glasses and films.", "g_per_cm3": 4.29}, "thermal_conductivity": {"method": "Calculated by the harmonic theory of Allen and Feldman, in r²SCAN+rVV10 without spin, by our plane-wave PAW DFT code. That relaxed the cell's atoms again at its volume, to 0.003 eV/Å, and found its force constants by perturbation theory, at 300 eV and Γ. They were interpolated to 4×4×4 wavevectors, with the long-ranged forces of the Born charges. A mode's diffusivity sums its couplings to the others by the heat flux, and we gave that sum's delta function a Gaussian's standard deviation of 0.35 meV, which is four spacings of the lower half of the modes. The modes have Bose–Einstein statistics, and the structure is frozen at every temperature. Anharmonicity, the long free paths of sound waves, any electrons' heat and a film's interfaces are left out.", "known_error": "It usually reads low, and it failed its check on changes. For about 35 chalcogenide glasses and films at room temperature, it gave a median of about 0.75 of the measured value, and 0.6 to 1.15 for eight in ten. Most bulk selenides read about 0.7, as did Ge₂Sb₂Te₅, the best-measured film, while one laboratory's films and two Te-rich glasses mostly read high. It followed the changes among bulk Ge–Ga–Se glasses, but among like tellurides it did worse than assuming none. Other temperatures are unchecked, and many such glasses soften or crystallise below 600 K.", "cautions": ["Some of these results are doubtful; see the notes after them."], "at_300_k_w_per_m_k": 0.136, "along_x_y_and_z_at_300_k_w_per_m_k": [0.119, 0.146, 0.144], "by_temperature_w_per_m_k": {"100 K": 0.124, "150 K": 0.131, "200 K": 0.134, "250 K": 0.135, "300 K": 0.136, "400 K": 0.137, "500 K": 0.137, "600 K": 0.138}, "notes_on_the_results": {"cautions": ["In this cell, some interpolated modes away from Γ are imaginary, and are left out."]}}, "dielectric_response": {"method": "Perturbation theory in r²SCAN+rVV10 by our DFT code, on one shifted k-point, with the ions' part from the harmonic modes at Γ. One soft mode can dominate that part in a cell.", "known_error": "These weren't checked against measurements, and defect levels in a quenched cell's gap can inflate them. In 99 chalcogenide cells the electronic constant was a median 6% above that of a method in VASP, and the static one 9%.", "electronic_dielectric_constant": 6.98, "static_dielectric_constant": 9.02, "mean_born_charges_e": {"As": 1.74, "Ge": 2.43, "Se": -0.74}}, "run_times": ["r²SCAN+rVV10 relaxation, perturbation theory with a field and Allen–Feldman sums in our DFT code (103 atoms): 1,363 s on 16 vCPUs (AMD EPYC)."]}